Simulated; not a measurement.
{"formula": "SrCd2ZnF8", "space_group": "P-1", "property": "spin–orbit splittings at the band edges", "method": {"name": "r²SCAN with spin–orbit coupling", "program": "dft", "known_error": "In our tests on 11 semiconductors with no atom heavier than tellurium, r²SCAN's split-off energies were typically 5% under the measured ones (in Carrier and Wei, arXiv:cond-mat/0403409), while its gaps are usually too narrow, and its spin splittings have had only one test against measurement (Sakano et al., arXiv:1205.3005)."}, "notes": ["The bands, and so the gap, were made self-consistent with spin–orbit coupling, with no atom moved.", "The crystal has an inversion, which with time reversal keeps every level twofold, so no band's spins are split.", "Coordinates of k are in the reciprocal axes of the conventional cell.", "The remaining notes are on the crystal's structure and ground state.", "The gap of a halide in r²SCAN is typically 25 to 35% too narrow, by our tests."], "values": {"r²SCAN_gap_without_the_coupling_eV": 4.25, "r²SCAN_gap_with_the_coupling_eV": 4.24, "valence_top_at": "near k = (0.38, 0.04, −0.46)", "conduction_bottom_at": "Γ", "valence_spin_splitting_meV": 0, "valence_spin_splitting_coefficient_α_eV_Å": 0, "conduction_spin_splitting_meV": 0, "conduction_spin_splitting_coefficient_α_eV_Å": 0}, "structure": {"cell": {"a": 3.87, "b": 5.448, "c": 7.646, "alpha": 86.55, "beta": 89.79, "gamma": 87.78}, "sites": [["Sr", "1a", 0, 0, 0], ["Cd", "2i", 0.4958, 0.4823, 0.2643], ["Zn", "1b", 0, 0, 0.5], ["F", "2i", 0.0178, 0.3065, 0.7493], ["F", "2i", 0.0235, 0.1969, 0.2844], ["F", "2i", 0.463, 0.7666, 0.4823], ["F", "2i", 0.4945, 0.2647, 0.0199]], "relaxed_in": "r²SCAN", "starting_structure": "a calculated one from the Alexandria database"}, "ground_state": {"method": "r²SCAN", "program": "dft", "energy_above_hull_meV_per_atom": 65, "magnetic_order": "none"}, "notes_on_the_results": {"notes": ["Without the coupling, neither edge is a threefold level that lies clear of the other bands, so no split-off energy is given."]}, "run_times": {"this_property": ["r²SCAN+SOC single point with band energies (12 atoms, 60 k-points, with a search for the band edges over many further k-points): 17 s on 16 vCPUs (Intel Xeon)."]}}